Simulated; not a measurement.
{"formula": "Rb2Pb2BiSb", "space_group": "P3m1", "property": "Bader charges", "method": {"name": "r²SCAN+rVV10, with Bader's analysis of the density", "program": "our DFT code", "known_error": "In our tests on over 100 crystals, our DFT code's and VASP's mean charges of an element differed by 0.01 e in the median, and by about 0.3 e at most, in perchlorates, where our DFT code's match a calculation with all the electrons."}, "notes": ["Sites are numbered by element in the order of the structure's list, and are given only where an element's atoms differ by 0.05 e or more.", "A Bader charge is not an oxidation state: in a salt it's usually smaller, and in an alloy it also counts how the atoms share the space.", "Our own script averages the atoms' charges, and gives any maximum of the density on a bond between two like atoms of a non-metal or metalloid to those atoms.", "The values leave out spin–orbit coupling.", "The remaining notes are on the crystal's structure and ground state.", "Without spin–orbit coupling, the gap in r²SCAN+rVV10 of a compound of Pb, Bi or Po can be far wider than the real one, as it is in PbTe and Bi₂Te₃.", "With spin–orbit coupling a gap in r²SCAN+rVV10 is usually too narrow, so it needn't be nearer the real one than the gap without."], "structure": {"cell": {"a": 4.618, "c": 13.178}, "sites": [["Rb", "1a", 0, 0, 0], ["Rb", "1b", "1/3", "2/3", 0.4944], ["Pb", "1c", "2/3", "1/3", 0.2913], ["Pb", "1c", "2/3", "1/3", 0.7956], ["Bi", "1a", 0, 0, 0.6821], ["Sb", "1b", "1/3", "2/3", 0.1841]], "relaxed_in": "r²SCAN+rVV10", "starting_structure": "a calculated one from the Open Quantum Materials Database"}, "values": {"mean_charges_e": {"Rb": 0.72, "Pb": -0.05, "Bi": -0.63, "Sb": -0.72}, "charges_of_unlike_sites_e": {"Pb1": -0.01, "Pb2": -0.08}, "mean_basin_volumes_Å3": {"Rb": 31.5, "Pb": 43.2, "Bi": 47.6, "Sb": 46.4}}, "ground_state": {"method": "r²SCAN+rVV10", "program": "our DFT code", "energy_above_hull_meV_per_atom": 16, "magnetic_order": "none"}, "run_times": {"this_property": ["Our DFT code, r²SCAN+rVV10 single point with Bader charges (6 atoms, 192 k-points): 34 s on 4 vCPUs (Intel Xeon)."]}}